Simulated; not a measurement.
{"formula": "BaMn(PO4)2", "space_group": "C2/m", "property": "lattice thermal conductivity", "of": {"temperature_K": 300}, "method": {"name": "the phonons' Boltzmann equation with three-phonon, four-phonon and isotope scattering but none by spins, and wave-like tunnelling between branches, on forces from r²SCAN+U", "program": "The DFT code, phono3py 4.13 and FourPhonon 1.3, with our own scripts for the force constants", "known_error": "In our test of r²SCAN near 300 K on 44 crystals that are bonded in three dimensions, it lay typically 13% above single crystals' measured values and 50% above polycrystals', and one in ten was off by a factor of 2. None of those was a metal or a magnet, or held hydrogen."}, "notes": ["The crystal is taken as perfectly ordered, and any mixing of its elements on one kind of site, as in a solid solution, would usually lower the conductivity, and greatly if their masses differ widely.", "The conductivity is a mean over directions, for the perfect lattice as it is at 0 K, whether or not that survives to this temperature.", "The force constants were fitted to the forces in 58 randomly displaced supercells, with Born charges found by perturbation theory with PBEsol+U, on the crystal as relaxed in that, with a U of 3.9 eV on Mn.", "The strongest bonds set the cubic forces' share, which says little of a loosely held atom.", "The carriers' medians are weighted by the heat that each mode carries, and that of the free path needn't be the product of the other two. These medians follow whichever modes still carry the heat, so more scattering can raise them.", "The carriers' speed along a direction is only its part that way, and the figures that name no direction are of the mean.", "Branches are counted from the lowest at each wavevector.", "The phonons' mesh has 630 wavevectors, and a listed mode's share of the heat is that of all its equivalent wavevectors together. The modes nearest Γ also stand for the longer waves that the mesh misses, so their shares, and those of the lowest frequencies, depend on the mesh. The four-phonon rates are sampled at random, so the lifetime and share of a mode that is scattered mostly that way can be far off.", "Tunnelling between branches is in the conductivity, and is left out of the shares of the heat and of the medians.", "An element's sites are numbered in the order in which the structure lists them.", "The heat capacity and the diffusivity too are the vibrations' alone.", "Wavevectors q are in the reciprocal axes of the conventional cell.", "The remaining notes are on the crystal's structure and ground state.", "In our tests on oxides, the gap in r²SCAN with a U missed measured ones by 0.5 eV on average, and was about as often too wide as too narrow.", "r²SCAN+U can choose the wrong magnetic order, or give one to a crystal that really has none."], "structure": {"cell": {"a": 7.984, "b": 5.127, "c": 7.693, "beta": 95.08}, "sites": [["Ba", "2a", 0, 0, 0], ["Mn", "2c", 0, 0, 0.5], ["P", "4i", 0.3703, 0, 0.6955], ["O", "4i", 0.2313, 0, 0.5466], ["O", "4i", 0.3175, 0, 0.8798], ["O", "8j", 0.0172, 0.2546, 0.3227]], "relaxed_in": "r²SCAN+U (U = 1.7 eV on Mn)", "starting_structure": "a calculated one, made by putting other elements into a structure from the Materials Project or the Crystallography Open Database and relaxing it with the learned potential PET-OMat"}, "values": {"conductivity_W_per_m_K": 3.3, "conductivity_by_axis_W_per_m_K": {"a": 3.0, "b": 4.7, "c": 2.2}, "principal_conductivities_W_per_m_K": [2.1, 3.0, 4.7], "isotopically_pure_conductivity_W_per_m_K": 3.3, "conductivity_in_100_nm_grains_W_per_m_K": 2.7, "conductivity_by_axis_within_one_100_nm_grain_W_per_m_K": {"a": 2.5, "b": 4.2, "c": 1.5}, "frequency_below_which_heat_is_carried_in_100_nm_grains_cm-1": {"50%": 130, "90%": 402}, "percent_of_heat_by_the_lowest_three_branches_in_100_nm_grains": 39, "lattice_thermal_diffusivity_mm2_per_s": 1.6, "isochoric_heat_capacity_MJ_per_m3_K": 2.08, "heat_carriers": {"median_free_path_nm": 4.9, "median_speed_km_per_s": 2.8, "median_lifetime_ps": 2.0, "percent_of_heat_capacity_that_carries_half_the_heat": 3.9}, "heat_carriers_along_the_best_direction": {"median_speed_km_per_s": 2.3, "median_lifetime_ps": 1.3, "percent_of_heat_capacity_that_carries_half_the_heat": 4.2}, "heat_carriers_along_the_worst_direction": {"median_speed_km_per_s": 2.3, "median_lifetime_ps": 8.2, "percent_of_heat_capacity_that_carries_half_the_heat": 0.27}, "frequency_below_which_heat_is_carried_cm-1": {"50%": 94, "90%": 379}, "percent_of_heat_by_frequency_cm-1": {"0 to 50": 27, "50 to 100": 25, "100 to 150": 11, "150 to 200": 8, "200 to 250": 7, "250 to 300": 5, "300 to 350": 5, "350 to 400": 4, "400 to 450": 2, "450 to 500": 1, "over 500": 5}, "percent_of_heat_by_branch": {"1": 12, "2": 17, "3": 20, "4": 5, "5": 6, "6": 4, "7 to 36": 37}, "modes_that_carry_the_most_heat": [{"branch": 3, "at": "q = (0, 0, 1/7)", "equivalent_wavevectors": 2, "frequency_cm-1": 35, "speed_km_per_s": 5.7, "lifetime_ps": 38, "percent_of_heat": 5.0}, {"branch": 3, "at": "q = (0, 1/9, 0)", "equivalent_wavevectors": 2, "frequency_cm-1": 52, "speed_km_per_s": 5.9, "lifetime_ps": 19, "percent_of_heat": 3.5}, {"branch": 2, "at": "q = (1/5, 0, 0)", "equivalent_wavevectors": 2, "frequency_cm-1": 28, "speed_km_per_s": 3.1, "lifetime_ps": 36, "percent_of_heat": 2.2}, {"branch": 3, "at": "q = (1/5, 0, 0)", "equivalent_wavevectors": 2, "frequency_cm-1": 43, "speed_km_per_s": 4.9, "lifetime_ps": 13, "percent_of_heat": 1.9}, {"branch": 2, "at": "q = (0, 1/9, 0)", "equivalent_wavevectors": 2, "frequency_cm-1": 27, "speed_km_per_s": 3.5, "lifetime_ps": 25, "percent_of_heat": 1.6}, {"branch": 2, "at": "q = (0, 1/9, 1/7)", "equivalent_wavevectors": 4, "frequency_cm-1": 35, "speed_km_per_s": 3.3, "lifetime_ps": 17, "percent_of_heat": 1.5}, {"branch": 3, "at": "q = (1/5, 1/9, 0)", "equivalent_wavevectors": 4, "frequency_cm-1": 63, "speed_km_per_s": 4.3, "lifetime_ps": 8.4, "percent_of_heat": 1.5}, {"branch": 1, "at": "q = (1/5, 0, −1/7)", "equivalent_wavevectors": 2, "frequency_cm-1": 31, "speed_km_per_s": 2.9, "lifetime_ps": 28, "percent_of_heat": 1.2}], "heat_capacity_weighted_anharmonic_linewidth_percent_of_frequency": 2.3, "cubic_forces_at_classical_thermal_displacements_percent_of_harmonic": 13, "four_phonon_percent_of_heat_carrying_phonons_scattering": 15, "tunnelling_percent_of_conductivity": 8}, "ground_state": {"method": "r²SCAN+U", "program": "dft", "energy_above_hull_meV_per_atom": 0, "magnetic_order": "antiferromagnetic"}, "notes_on_the_results": {"notes": ["The direction of the lowest principal value lies 12° from the normal to a and b.", "The forces are those of the antiferromagnetic state that was calculated, at 0 K. Its spins then have less symmetry than the crystal, so the fit averages the force constants over their domains, and misses the harmonic forces by 0.5%. Heat that the spins carry is left out, and so is their scattering of phonons. That scattering would lower the lattice's part, above all where the spins are disordered. In our test at 300 K, MnF₂, MnO and MnTe, and NiO and Fe₂O₃ with a U, came out at 0.7 to 1.4 times their measured conductivities, but Cr₂O₃ at 3.4 times.", "The conductivity would be 20% higher without four-phonon scattering, and 1% lower in the relaxation-time approximation.", "Our own correction for the longest sound waves, which phono3py's mesh samples poorly, gives 11% of the conductivity.", "The grains' walls are taken to scatter every phonon. The conductivity in grains includes 0.27 W/(m K) of tunnelling, which was calculated again with the walls' scattering added to the modes' widths. The values by axis within one grain include tunnelling.", "Tunnelling isn't calculated again for the mean values without four-phonon scattering and with one isotope of each element, but is held at 0.26 W/(m K).", "By the fitted force constants, the lowest optical mode at Γ is 78 cm⁻¹, moving the atoms mostly along a, with 63% of its kinetic energy on Ba, 18% on O (10% on O3) and 11% on Mn; and the lowest mode of the waves that double the cell, at q = (1, 0, 1/2), is 35 cm⁻¹, moving the atoms mostly along b, with 69% of its kinetic energy on Ba and 30% on O (24% on O3). Under 40 cm⁻¹ the fit can be off by tens of cm⁻¹, and can hide a weak instability. A mode can be low because its atoms are heavy, so these shares needn't show which atom is held most loosely.", "A separate calculation of its harmonic spectrum, by frozen waves, found no imaginary mode at its own wavevectors."]}, "run_times": {"this_property": ["Drawing of randomly displaced supercells: 3 s on 4 vCPUs (AMD EPYC).", "r²SCAN+U single point, 62 runs (spin-polarised): from 11 s (96 atoms, 2 k-points) to 58 s (120 atoms, 8 k-points) on 16 vCPUs, summing to 27 min.", "PBEsol+U single point, 2 runs (24 atoms, spin-polarised): 10 s (45 k-points) and 21 s (128 k-points) on 16 vCPUs (AMD EPYC).", "PBEsol+U relaxation (24 atoms, 45 k-points, spin-polarised, 6 steps): 17 s on 16 vCPUs (AMD EPYC).", "PBEsol+U single point with band energies, 2 runs (24 atoms, 128 k-points, spin-polarised): 27 s (bands at 61 k-points) and 37 s (bands at 146 k-points) on 16 vCPUs (AMD EPYC).", "PBEsol+U DFPT permittivity and Born charges with their ground state (24 atoms, 54 k-points, further k-points of its own for the field's response, spin-polarised): 64 s on 16 vCPUs (AMD EPYC).", "phono3py and FourPhonon, phonon Boltzmann transport with three-phonon scattering and randomly sampled four-phonon processes, after a fit of force constants to given forces (12 atoms, 630 three-phonon q-points): 5.9 min on 16 vCPUs (AMD EPYC).", "Together these used 9.6 vCPU-hours."]}}